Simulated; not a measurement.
{"formula": "Cu4SnP10", "space_group": "R3m", "property": "Raman spectrum", "method": {"name": "harmonic modes at Γ, from force constants, Born charges and Raman tensors by perturbation theory in r²SCAN, with Placzek's formula for a powder's areas at 532 nm and 300 K, off resonance", "program": "The DFT code, with our own scripts for the modes, their symmetries and their areas", "known_error": "In our tests on 40 insulators, half of 110 measured Raman lines were met within 1.4%, and nine in ten within 7%; the line of largest area was the one that is measured strongest in 8 of 10 crystals (whose spectra we took from memory), and no efficiency was set against a measured one."}, "notes": ["Strongest means of largest area. Widths aren't calculated, and a narrow line may stand taller.", "Only a few kinds of bond are examined in naming a mode's motion, so it may also stretch others.", "Polar modes are given at their transverse frequencies, with only the Raman area that is scattered within about 15 cm⁻¹ of those. Their longitudinal and oblique waves scatter at other frequencies, and are left out of the lines, the total and the shares.", "Copper's filled 3d levels lie too high in r²SCAN, which often makes the gap far too narrow, so the electrons' response may be several times too large.", "Stability away from Γ wasn't calculated.", "The values leave out spin–orbit coupling."], "caution": "Some of these results are doubtful; see the notes after them.", "structure": {"cell": {"a": 7.276, "c": 17.762}, "sites": [["Cu", "3a", 0, 0, 0], ["Cu", "9b", 0.1632, 0.8368, 0.2067], ["Sn", "3a", 0, 0, 0.4279], ["P", "3a", 0, 0, 0.873], ["P", "9b", 0.1631, 0.8369, 0.832], ["P", "9b", 0.1647, 0.8353, 0.7092], ["P", "9b", 0.1713, 0.8287, 0.3326]], "relaxed_in": "r²SCAN", "starting_structure": "a calculated one from the Materials Project"}, "values": {"lines_allowed_by_symmetry": 24, "strongest_line_cm-1": 101, "strongest_line_percent_of_area": 37, "strongest_line_efficiency_1e-9_per_cm_per_sr": 31000, "total_efficiency_1e-9_per_cm_per_sr": 83000, "lines": [{"frequency_cm-1": 68, "symmetry": "A1", "area_percent_of_strongest": 5, "kinetic_energy_and_motion": "Cu 59%, Sn 26%"}, {"frequency_cm-1": 72, "symmetry": "E", "area_percent_of_strongest": 38, "kinetic_energy_and_motion": "Cu 64%, Sn 29%"}, {"frequency_cm-1": 85, "symmetry": "E", "area_percent_of_strongest": "<1", "kinetic_energy_and_motion": "Cu 39%, Sn 36%, P 25%"}, {"frequency_cm-1": 101, "symmetry": "A1", "area_percent_of_strongest": 100, "kinetic_energy_and_motion": "Cu 47%, Sn 47%"}, {"frequency_cm-1": 103, "symmetry": "E", "area_percent_of_strongest": 21, "kinetic_energy_and_motion": "Cu 50%, P 49%"}, {"frequency_cm-1": 123, "symmetry": "E", "area_percent_of_strongest": 7, "kinetic_energy_and_motion": "Cu 56%, P 40%"}, {"frequency_cm-1": 133, "symmetry": "A1", "area_percent_of_strongest": 12, "kinetic_energy_and_motion": "Cu 75%, P 21%"}, {"frequency_cm-1": 139, "symmetry": "E", "area_percent_of_strongest": 4, "kinetic_energy_and_motion": "P 59%, Cu 38%"}, {"frequency_cm-1": 209, "symmetry": "E", "area_percent_of_strongest": 9, "kinetic_energy_and_motion": "P 65%, Cu 26%"}, {"frequency_cm-1": 238, "symmetry": "A1", "area_percent_of_strongest": 1, "kinetic_energy_and_motion": "Cu 56%, P 43%; stretches Cu–P"}, {"frequency_cm-1": 263, "symmetry": "E", "area_percent_of_strongest": "<1", "kinetic_energy_and_motion": "P 62%, Cu 37%; stretches Cu–P"}, {"frequency_cm-1": 301, "symmetry": "E", "area_percent_of_strongest": "<1", "kinetic_energy_and_motion": "P 76%, Cu 23%; stretches Cu–P"}, {"frequency_cm-1": 315, "symmetry": "A1", "area_percent_of_strongest": 9, "kinetic_energy_and_motion": "P 78%, Cu 22%; stretches Cu–P"}, {"frequency_cm-1": 325, "symmetry": "E", "area_percent_of_strongest": 18, "kinetic_energy_and_motion": "P 79%, Cu 21%; stretches Cu–P"}, {"frequency_cm-1": 338, "symmetry": "A1", "area_percent_of_strongest": 4, "kinetic_energy_and_motion": "P 96%"}, {"frequency_cm-1": 376, "symmetry": "E", "area_percent_of_strongest": 2, "kinetic_energy_and_motion": "P 95%; stretches Cu–P"}, {"frequency_cm-1": 413, "symmetry": "A1", "area_percent_of_strongest": 30, "kinetic_energy_and_motion": "P 99%; stretches Cu–P and P–P"}, {"frequency_cm-1": 428, "symmetry": "E", "area_percent_of_strongest": "<1", "kinetic_energy_and_motion": "P 99%; stretches P–P and Cu–P"}, {"frequency_cm-1": 437, "symmetry": "A1", "area_percent_of_strongest": "<1", "kinetic_energy_and_motion": "P 100%; stretches Cu–P"}, {"frequency_cm-1": 443, "symmetry": "A1", "area_percent_of_strongest": 1, "kinetic_energy_and_motion": "P 99%; stretches P–P and Cu–P"}, {"frequency_cm-1": 469, "symmetry": "E", "area_percent_of_strongest": 3, "kinetic_energy_and_motion": "P 100%; stretches P–P"}, {"frequency_cm-1": 481, "symmetry": "E", "area_percent_of_strongest": "<1", "kinetic_energy_and_motion": "P 100%; stretches P–P"}, {"frequency_cm-1": 491, "symmetry": "E", "area_percent_of_strongest": "<1", "kinetic_energy_and_motion": "P 99%; stretches P–P"}, {"frequency_cm-1": 494, "symmetry": "A1", "area_percent_of_strongest": "<1", "kinetic_energy_and_motion": "P 99%; stretches P–P"}], "optical_modes_by_where_symmetry_allows_them": {"Raman and infrared": "10A1 + 14E", "neither Raman nor infrared": "4A2"}, "mean_electronic_permittivity": 14.31}, "ground_state": {"method": "r²SCAN", "program": "dft", "energy_above_hull_meV_per_atom": 0, "magnetic_order": "none"}, "notes_on_the_results": {"notes": ["A spectrum might not resolve the strongest and the line at 102.6 cm⁻¹. As one line, they would have an efficiency of 37561 × 10⁻⁹ per cm and steradian, but only vibrations that symmetry makes equal count as one line here.", "In the vibration at 101 cm⁻¹, with the largest move of an atom taken as 0.1 Å, the first-order changes of length include −0.01 to +0.03 Å for Cu–P (2.23 to 2.26 Å long, and changing most at 2.24), +0.05 Å for Sn–P (2.74 Å long) and −0.14 Å for Cu–Sn (2.93 Å long).", "For the three strongest lines, the sites with at least 15% of the kinetic energy are: Sn (47%) and Cu2 (43%) in the A1 line at 101 cm⁻¹; Cu2 (63%) and Sn (29%) in the E line at 72 cm⁻¹; P3 (32%), P2 (32%) and P4 (29%) in the A1 line at 413 cm⁻¹. An element's sites are numbered in the structure's order.", "With a least direct gap of only 1.00 eV in r²SCAN, the Raman strengths are rough, and in our test a gap of 1.2 eV gave ZnO the wrong strongest line. They grow fast as a gap narrows, so any error in the gap shows in them, and a laser of 2.33 eV that is near the real gap, or above it, gives other strengths, by resonance.", "The remaining notes are on the crystal's structure and ground state.", "At its size, the gap in r²SCAN is typically 20 to 40% too narrow, by our tests, and can be under half the real one."]}, "run_times": {"this_property": ["r²SCAN DFPT Γ-point phonons, permittivity and Born charges with their ground state (15 atoms, 108 k-points, 6×6×6 k-mesh for the density and further k-points of its own for the field's response): 2.6 min on 16 vCPUs (AMD EPYC).", "r²SCAN DFPT Raman tensors and χ⁽²⁾ with their ground state (15 atoms, 4×4×4 k-mesh, 8×8×8 k-mesh for the density and further k-points of its own for the field's response): 12 min on 16 vCPUs (AMD EPYC).", "Together these used 3.8 vCPU-hours."]}}